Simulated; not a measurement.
{"fragment": "cyclo[CCHCH2CH2CHCHCH2CH]", "formula": "C8H10", "face": "Pt(111)", "about": "Part of a network of reactions for the thermal atomic layer deposition of Pt on itself. The slab was cut from the crystal at rev-vdW-DF2's lattice (a = 3.954 Å), and is 6.8 Å thick, with its lowest 50% of atoms held. In rev-vdW-DF2's tests of this slab with Cl, CO and an adatom, a finer k-mesh than the energies' moved an energy of adsorption by up to 0.02 eV (1.5%), a wider cell (where the site was the same) by 0.03 eV (1.7%), and more held layers by 0.04 eV (2.7%), where the percentages are of those energies' mean size.", "method": "Plane-wave PAW DFT. rev-vdW-DF2 made the structures and vibrations, from starts that learned potentials proposed, and r²SCAN+rVV10, optB88-vdW and RPBE are single points on those structures. optB88-vdW is close kin to rev-vdW-DF2, so their agreement shows little, and RPBE has no dispersion, so it binds large fragments too weakly. A star marks what is adsorbed. Each fragment is alone in its cell on a clean face, where a film that grows is crowded and rough. Energies are electronic, with no zero-point energy unless they say so. The slab is Pt76, with its lowest 38 atoms held, in a cell of 1.29 nm² by 25 Å, with a dipole correction. Its k-mesh is 2×2 shifted for structures and 3×3 shifted for energies, which are extrapolated from a Gaussian smearing of 0.2 eV. Each energy had a search for lower electronic states. rev-vdW-DF2's also tested for a magnet, and the other methods have spin only where it found one. Free molecules and solids were relaxed in rev-vdW-DF2 too, in cells and meshes of their own, and each method has one cutoff for them and the slab. Atoms count as bonded within 1.22 times the sum of their covalent radii plus 0.1 Å, and hollows of different stacking aren't told apart. Wavenumbers are with the slab held still, so by the reduced mass the stretch of a bond to one of its atoms is too low, by up to about half where that atom is much the lighter.", "search": "The learned potential PET-MAD relaxed 112 starts, which were made by docking it at random sites. It then tried 96 changes to the lowest. Another learned potential relaxed 144 more starts. DFT relaxed 3 of the proposed structures.", "known_errors": ["Against 9 binding energies of H, O and small molecules on Ru, Rh and Ir, derived from measurements, the mean absolute error was 0.33 eV (29% of the mean size) in rev-vdW-DF2, 0.49 (43%) in r²SCAN+rVV10, 0.33 (29%) in optB88-vdW and 0.29 (25%) in RPBE. In rev-vdW-DF2, all of them were too strong. RPBE's error is mostly that of NH₃ and two alkanes, which it binds too weakly or not at all. In rev-vdW-DF2, 7 differences between them of over 0.2 eV (0.61 on average) were 25% off, and 100% had the right sign. So rev-vdW-DF2 missed our pass mark (0.2 eV and 25%, with differences under 50% off and 85% right in sign). Trends between faces are barely tested. No measured case had a halogen, a precursor or a large ligand, or was on Mo or a compound.", "A random 75 early fragments were searched again, about three times as hard and from another seed. In rev-vdW-DF2 that found a state over 0.1 eV lower (3% of a mean formation energy) in 6 of them, by at most 0.8 eV. The larger ones among them had had about 50 to 65 starts on PET-MAD, where later ones have 112."], "first_starts_that_became_something_else_on_PET-MAD": {"cyclo[CCH2CHCCHCH2CH2CH]* + H*": 2, "cyclo[CCCH2CH2CHCHCH2CH]* + H*": 1, "cyclo[CCCH2CHCHCH2CH2CH]* + H*": 1}, "formation_energy_eV": {"reaction": "8 CH4(g) → cyclo[CCHCH2CH2CHCHCH2CH]* + 11 H2(g)", "rev-vdW-DF2": 6.62, "r²SCAN+rVV10": 7.15, "optB88-vdW": 6.72, "RPBE": 9.78, "range": "3.16 eV, 42% of their mean size (0.53 eV without RPBE)", "signs": "agree"}, "in_rev-vdW-DF2": {"bonded": "C to 2 Pt; C to 1 Pt (×4)", "bonds_to_the_slab_Å": {"C1–Pt(s)": [2.05, 2.26], "C2–Pt(s)": [2.08], "C7–Pt(s)": [2.22], "C9–Pt(s)": [2.21], "C17–Pt(s)": [2.16]}, "own_bonds_Å": {"C1–C2": 1.47, "C2–C4": 1.53, "C4–C7": 1.52, "C7–C9": 1.41, "C9–C11": 1.51, "C11–C14": 1.53, "C1–C17": 1.44, "C14–C17": 1.52}, "bader_charge_e": 0.14, "bader_charges_e": {"C1": -0.14, "C2": -0.04, "C4": 0.05, "C7": -0.05, "C9": -0.05, "C11": 0.04, "C14": 0.05, "C17": -0.05}, "work_function_eV": {"clean": 5.95, "with_it": 4.62}, "d_band_centre_of_the_bonded_atoms_when_clean_eV": -2.18, "largest_move_of_a_slab_atom_Å": 0.29, "wavenumbers_cm-1": "99 133 156 198 225 264 308 320 357 384 398 468 544 596 665 689 736 787 796 839 844 856 910 945 964 985 1022 1029 1117 1155 1187 1209 1243 1250 1276 1295 1341 1345 1348 1367 1379 1401 1436 1460 2804 2891 2895 2938 2943 2954 2967 2975 2995 3014", "poses_and_their_eV_above_it_on_the_structures_mesh": [["C to 2 Pt; C to 1 Pt (×4)", 0.0], ["C to 2 Pt; C to 1 Pt (×4)", 0.19]], "structure_Å": "C1 0.00 0.00 1.65; C2 -0.93 1.08 2.00; H3 -1.90 0.66 2.32; C4 -0.61 2.32 2.84; H5 -0.36 2.01 3.87; H6 -1.56 2.87 2.91; C7 0.43 3.32 2.36; H8 0.09 4.36 2.43; C9 1.83 3.15 2.41; H10 2.41 4.08 2.47; C11 2.61 1.99 2.98; H12 3.03 2.37 3.93; H13 3.51 1.81 2.34; C14 1.96 0.63 3.28; H15 2.77 0.01 3.71; H16 1.22 0.75 4.09; C17 1.33 -0.18 2.17; H18 1.66 -1.23 2.18; Pt(s) -0.73 -1.25 0.19; Pt(s) 1.60 0.43 0.11; Pt(s) -1.17 1.61 -0.01; Pt(s) 1.20 3.22 0.29"}, "run_times": ["a search for a fragment's poses with the learned potential PET-MAD (94 atoms): 754 s on 16 vCPUs (AMD EPYC).", "relaxations with a learned potential, and not DFT (94 atoms): 13 s on one shared H100.", "rev-vdW-DF2 relaxation of a slab, 4 runs (76 to 94 atoms): 85 to 401 s each on 16 vCPUs (Intel Xeon).", "rev-vdW-DF2 single point on a slab, with a search for lower electronic states, 3 runs (76 to 94 atoms): 26 to 1,543 s each on 16 vCPUs (AMD EPYC, Intel Xeon).", "r²SCAN+rVV10 single point on a slab, with a search for lower electronic states, 2 runs (76 to 94 atoms): 201 to 410 s each on 16 vCPUs (AMD EPYC, Intel Xeon).", "optB88-vdW single point on a slab, with a search for lower electronic states, 2 runs (76 to 94 atoms): 106 to 291 s each on 16 vCPUs (AMD EPYC, Intel Xeon).", "RPBE single point on a slab, with a search for lower electronic states, 2 runs (76 to 94 atoms): 88 s each on 16 vCPUs (AMD EPYC, Intel Xeon).", "rev-vdW-DF2 force constants of an adsorbate by finite differences in the DFT code, 3 runs (94 atoms): 1,514 to 4,076 s each on 16 vCPUs (AMD EPYC, Intel Xeon)."]}